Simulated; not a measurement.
{"formula": "GaSb", "space_group": "F-43m", "property": "sound speeds, the Debye temperature, and rough estimates of the thermal conductivity", "method": {"name": "Christoffel's equation for sound, starting from the crystal as relaxed in vdW-DF2", "program": "VASP 6.6.1", "run_in": "vdW-DF2", "by_quantity": ["Debye temperature, longitudinal speed of sound, transverse speed of sound: vdW-DF2, from the elastic constants"], "in_general": "The elastic constants, from strained cells in the ground state's own method, give the speeds and the Debye temperature. Cahill's model gives the conductivity of a glass, and Slack's formula a rough one for the crystal, with no scattering calculated and the anharmonicity guessed from Poisson's ratio. In our test on 51 measured crystals, with r²SCAN's elastic constants, Slack's was typically off by a factor of 2.6, either way. The ground state's own program gives the stresses. Our own scripts fit the elastic constants to them, and apply the published formulas."}, "values": {"longitudinal_sound_speed_of_a_polycrystal_in_km/s": 3.62, "shear_sound_speed_of_a_polycrystal_in_km/s": 2.18, "Debye_mean_of_the_sound_speeds_in_km/s": 2.39, "highest_sound_speed_in_any_direction_in_km/s": 3.84, "lowest_sound_speed_in_any_direction_in_km/s": 1.84, "acoustic_impedance_of_a_polycrystal_in_MRayl": 17.4, "Debye_temperature_from_the_elastic_constants_in_K": 222, "least_lattice_thermal_conductivity_at_300_K_by_Cahill's_model_in_W/(m_K)": 0.42, "lattice_thermal_conductivity_at_300_K_by_Slack's_formula_in_W/(m_K)": null}, "structure": {"cell": {"a": 6.424}, "sites": [["Ga", "4a", 0, 0, 0], ["Sb", "4c", 0.25, 0.25, 0.25]], "relaxed_in": "vdW-DF2", "starting_structure": "a calculated one from the Materials Project"}, "notes_on_the_results": {"notes": ["Sound, from the elastic constants by VASP's vdW-DF2: in a polycrystal 3.62 km/s lengthwise and 2.18 in shear, from a bulk modulus of 32.5 GPa, a shear modulus of 22.8 GPa and a density of 4.80 g/cm³. Its acoustic impedance is 17.4 MRayl.", "The three waves' speeds in km/s are 3.36, 2.44 and 2.44 along a. Over all directions they range from 1.84 to 3.84.", "Debye temperature: 222 K, from a mean speed of 2.39 km/s, which is over the single crystal's directions and weights the slowest waves most.", "Cahill's model gives 0.42 W/(m K) at 300 K for the conductivity that its lattice would have as a glass, which is roughly the least that it could have.", "In vdW-DF2 it is a metal, whose electrons carry and scatter heat, so Slack's estimate is left out."]}, "run_times": {"this_calculation": ["The learned potential PET-OMat, finite-difference Hessian to precondition DFT's relaxation, 2 runs (2 atoms): 8 to 9 s each on 4 vCPUs (AMD EPYC).", "VASP, vdW-DF2 relaxation in a fixed cell for the elastic constants, 2 runs (2 atoms, 18×18×18 k-mesh, 2 steps): 4.6 min each on 16 vCPUs (AMD EPYC).", "Together these used 2.5 vCPU-hours."]}}